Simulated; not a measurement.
{"formula": "C3H5N3S", "space_group": "P2_1/c", "property": "refractive index and optical absorption", "method": {"name": "r²SCAN+rVV10 by independent particles, moved to HSE06's gap, without excitons, local fields, phonons or spin–orbit coupling", "program": "dft", "known_error": "In our tests on three crystals of molecules or rare-gas atoms the refractive index was 6 to 9% too high, partly because their relaxed cells are denser than the measured ones."}, "notes": ["Local fields, which are strong in a molecule or a molecular ion, would lower the index most along its bonds, and can halve the birefringence.", "The onsets rest on HSE06's gap, which is too narrow in such crystals, and leave out excitons, which lower a real edge and so take back much of that error, or reverse it. In our two tests, that gap lay 0.3 and 0.4 eV above the measured edge of absorption.", "Coordinates of k are in the reciprocal axes of the conventional cell.", "The remaining notes are on the crystal's structure and ground state.", "In a crystal of molecules, the gap in r²SCAN+rVV10 was typically 35 to 45% narrower than by G₀W₀ in our tests."], "values": {"refractive_index_at_long_wavelengths": 1.76, "electronic_permittivity": 3.11, "refractive_index_at_589_nm": 1.81, "refractive_index_at_589_nm_by_polarisation": {"at 45° from a": 1.62, "along b": 1.87, "at 16° from c": 1.91}, "birefringence_at_long_wavelengths": 0.268, "birefringence_at_589_nm": 0.286, "abbe_number": 25, "onset_of_direct_absorption_at_1_per_μm_eV": 4.46, "onset_above_band_gap_eV": 0.02, "onset_of_direct_absorption_at_10_per_μm_eV": 4.51, "direct_absorption_at_589_nm_per_μm": 0, "efficiency_of_an_ideal_solar_cell_0.5_μm_thick_by_direct_absorption_percent": 0.0}, "structure": {"cell": {"a": 8.332, "b": 6.663, "c": 10.734, "beta": 119.3}, "sites": [["C", "4e", 0.1374, 0.2112, 0.334], ["C", "4e", 0.2268, 0.0182, 0.4004], ["C", "4e", 0.3446, 0.7109, 0.5348], ["H", "4e", -0.0124, 0.1965, 0.279], ["H", "4e", 0.1799, 0.2549, 0.2565], ["H", "4e", 0.1759, 0.1703, 0.9138], ["H", "4e", 0.3708, 0.5555, 0.7081], ["H", "4e", 0.4782, 0.0514, 0.1138], ["N", "4e", 0.3137, 0.5947, 0.8548], ["N", "4e", 0.38, 0.7303, 0.4282], ["N", "4e", 0.394, 0.5539, 0.6227], ["S", "4e", 0.2205, 0.5854, 0.0474]], "relaxed_in": "r²SCAN+rVV10", "starting_structure": "a measured one from the Crystallography Open Database"}, "ground_state": {"method": "r²SCAN+rVV10", "program": "dft", "energy_above_hull_meV_per_atom": 193, "magnetic_order": "none"}, "notes_on_the_results": {"notes": ["Every transition is moved up by 0.89 eV, which makes the least direct gap 4.46 eV, as in HSE06. The band gap in HSE06 is 4.44 eV, and without phonons nothing is absorbed between the two.", "The transition across r²SCAN+rVV10's least direct gap, at a point near k = (0, 0.44, 0), is weak: its Kane energy 2|p|²/m is 0.66 eV, as a mean over polarisations. That is summed over the 2 transitions within about 0.03 eV of the lowest. The first transition at that point whose mean Kane energy is 1 eV or more lies 0.71 eV higher. But absorption is strong just above that gap, so the transition across the least direct gap doesn't describe the edge.", "Some polarisation reaches 1 per μm at 4.46 eV, and at 4.68 eV all of them do, a spread of 0.22 eV. The first polarisation lies along b and the last at 21° from c, 90° apart.", "Up to 11 eV, the mean ε₂, smoothed by 0.1 eV, has 5 peaks, of which the lowest in energy and the most prominent are 2.2 at 4.7 eV, 3.7 at 6.7 eV, 3.1 at 8.1 eV and 2.2 at 9.9 eV."]}, "run_times": {"this_property": ["HSE06 single point with band energies (48 atoms, 12 k-points, bands at 9 k-points): 32 s on 16 vCPUs (AMD EPYC).", "r²SCAN+rVV10 single point with independent-particle optics (48 atoms, 36 k-points, 18-point k-mesh for the optics, 198 bands, k·p interpolation between the k-points): 45 s on 16 vCPUs (AMD EPYC).", "r²SCAN+rVV10 single point with independent-particle optics (48 atoms, 36 k-points, 1 k-point for the optics, 75 empty bands): 27 s on 16 vCPUs (AMD EPYC).", "Together these used 28 vCPU-minutes."]}}